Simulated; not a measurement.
{"formula": "BaSr2CaZn", "space_group": "P4/mmm", "property": "Bader charges", "method": {"name": "r²SCAN, with Bader's analysis of the density", "program": "our DFT code", "known_error": "In our tests on over 100 crystals, our DFT code's and VASP's mean charges of an element differed by 0.01 e in the median, and by about 0.3 e at most, in perchlorates, where our DFT code's match a calculation with all the electrons."}, "notes": ["A Bader charge is not an oxidation state: in a salt it's usually smaller, and in an alloy it also counts how the atoms share the space.", "Our own script averages the atoms' charges, and gives any maximum of the density on a bond between two like atoms of a non-metal or metalloid to those atoms.", "The remaining notes are on the crystal's structure and ground state.", "r²SCAN can give a metal moments that are too large, or that the real one lacks, and can choose the wrong order."], "caution": "Some of these results are doubtful; see the notes after them.", "structure": {"cell": {"a": 6.331, "c": 6.032}, "sites": [["Ba", "1a", 0, 0, 0], ["Sr", "2e", 0, 0.5, 0.5], ["Ca", "1c", 0.5, 0.5, 0], ["Zn", "1d", 0.5, 0.5, 0.5]], "relaxed_in": "r²SCAN", "starting_structure": "a calculated one from the Alexandria database"}, "values": {"mean_charges_e": null}, "ground_state": {"method": "r²SCAN", "program": "our DFT code", "energy_above_hull_meV_per_atom": 69, "magnetic_order": "ferromagnetic", "kind_of_order_is_decided_in_this_method": false}, "notes_on_the_results": {"notes": ["A run for this analysis departs from the ground state's: a moment differs by 0.15 μB. So one of the two isn't converged, or they are in different states. For that reason its figures, which follow, don't count as the crystal's values.", "Bader charges, in e, as each element's mean: Ba +0.41, Sr +0.95, Ca +0.76 and Zn −3.07.", "The atoms' regions have mean volumes, in Å³, of: Ba 57.3, Sr 34.5, Ca 35.0 and Zn 80.4."]}, "run_times": {"this_property": ["Our DFT code, r²SCAN single point with Bader charges, 2 runs (5 atoms, 360 k-points, spin-polarised): 41 to 67 s each on 4 vCPUs."]}}